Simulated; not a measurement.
{"formula": "BaSr4Ca3", "space_group": "P4/mmm", "property": "Bader charges", "method": {"name": "r²SCAN, with Bader's analysis of the density", "program": "our DFT code", "known_error": "In our tests on over 100 crystals, our DFT code's and VASP's mean charges of an element differed by 0.01 e in the median, and by about 0.3 e at most, in perchlorates, where our DFT code's match a calculation with all the electrons."}, "notes": ["Sites are numbered by element in the order of the structure's list, and are given only where an element's atoms differ by 0.05 e or more.", "A Bader charge is not an oxidation state: in a salt it's usually smaller, and in an alloy it also counts how the atoms share the space.", "Our own script averages the atoms' charges, and gives any maximum of the density on a bond between two like atoms of a non-metal or metalloid to those atoms.", "Electrons between the atoms, as in an electride, count as an atom's unless the density has a maximum there."], "caution": "The crystal's structure or ground state is in some doubt; see the notes after the results.", "values": {"mean_charges_e": {"Ba": 0.37, "Sr": 0.72, "Ca": -1.09}, "charges_of_unlike_sites_e": {"Ca1": -1.2, "Ca2": -1.17, "Ca3": -0.88}, "mean_basin_volumes_Å3": {"Ba": 49.7, "Sr": 37.6, "Ca": 71.4}}, "structure": {"cell": {"a": 6.731, "c": 9.145}, "sites": [["Ba", "1a", 0, 0, 0], ["Sr", "4i", 0, 0.5, 0.259], ["Ca", "1b", 0, 0, 0.5], ["Ca", "1c", 0.5, 0.5, 0], ["Ca", "1d", 0.5, 0.5, 0.5]], "relaxed_in": "r²SCAN", "starting_structure": "a calculated one from the Alexandria database"}, "ground_state": {"method": "r²SCAN", "program": "our DFT code", "energy_above_hull_meV_per_atom": 40, "magnetic_order": "none", "kind_of_order_is_decided_in_this_method": false}, "notes_on_the_results": {"notes": ["The remaining notes are on the crystal's structure and ground state.", "The crystal's relaxation began in space group Pmma with 16 atoms in the primitive cell, and ended within 0.03 Å of the higher symmetry of space group P4/mmm.", "Another structure of this formula, one from Alexandria in space group Pmma, lies 8 meV per atom below the crystal.", "A rougher run with a net moment of 2 μB held in the primitive cell lay 11.9 meV per atom lower, so a state with moments probably lies lower."]}, "run_times": {"this_property": ["Our DFT code, r²SCAN single point with Bader charges (16 atoms, 108 k-points): 17 s on 16 vCPUs (AMD EPYC)."]}}